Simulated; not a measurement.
{"formula": "BaTaF7", "space_group": "Pa-3", "property": "point defect", "of": {"defect": "interstitial H"}, "method": {"name": "r²SCAN supercell at one k-point, searched from several starting structures in PBEsol, corrected for its size, and set against HSE06's band edges", "program": "VASP 6.6.1, with our DFT code for the band edges and the permittivity, and pydefect 0.10.1 for the correction", "known_error": "Hydrogen's levels were 0.07 eV from measured ones on average in eight semiconductors, though in wide gaps it came out deep where a shallow state is also seen; formation energies were 0.5 eV off for Schottky and Frenkel pairs, nearly all in halides, and a like calculation of neutral oxygen vacancies was 0.8 eV off."}, "notes": ["Only its likeliest places were calculated, so a lower one may have been missed. Only the nearest neighbours are listed, so longer bonds may be left out. HSE06 often makes so wide a gap too narrow, by a few tenths of an eV or, in the widest, by over 2 eV, so levels may lie further from one edge or both than is given, and one just inside the true gap may be missed. The edges' error also passes into the formation energies of charged states, and of those with a shallow or localised carrier.", "The remaining notes are on the crystal's structure and ground state.", "The gap of a halide in r²SCAN is typically 25 to 35% too narrow, by our tests."], "caution": "The crystal's structure or ground state is in some doubt; see the notes after the results.", "values": {"host_band_gap_eV": 8.06, "stable_charges": [1, -1], "transition_levels": [{"charges": "+1/-1", "above_valence_band_eV": 6.14, "below_conduction_band_eV": 1.93}], "formation_energy_with_fermi_level_at_valence_band_top_eV": {"+1": -3.75, "0": 3.13, "-1": 8.52}, "formation_energy_with_fermi_level_in_mid_gap_eV": 0.28, "growth_for_these_energies": {"favours_the_defect": "most", "chemical_potentials_from_elements_at_0_K_eV": {"H": -0.71}, "in_equilibrium_with": ["H₂ gas at 1000 K and 1 bar"]}}, "structure": {"cell": {"a": 9.908}, "sites": [["Ba", "4a", 0, 0, 0], ["Ba", "4b", 0.5, 0.5, 0.5], ["Ta", "8c", 0.2234, 0.2234, 0.2234], ["F", "8c", 0.3358, 0.3358, 0.3358], ["F", "24d", 0.0529, 0.1178, 0.2561], ["F", "24d", 0.1008, 0.1348, 0.7747]], "relaxed_in": "r²SCAN", "starting_structure": "a calculated one from the Materials Project"}, "ground_state": {"method": "r²SCAN", "program": "our DFT code", "energy_above_hull_meV_per_atom": 0, "magnetic_order": "none"}, "notes_on_the_results": {"notes": ["Charges from +1 to −3 were calculated, in a supercell of 72 atoms whose images lie 9.9 Å apart. There, at one mean-value k-point, away from Γ, VASP relaxed 16 defect structures with PBEsol, and then, with r²SCAN, the best at each charge that the defect held. A relaxation stops, often at its first step in the second functional, once it is predicted to gain under 4 meV more in the first or 8 meV in the second, and that gain is counted. One that runs out of steps may have up to 50 meV left. The size correction (after Kumagai and Oba) uses a static permittivity of 10.0.", "Aligned by the mean electrostatic potential, HSE06's valence-band top lies 1.09 eV below r²SCAN's, and its conduction-band bottom 0.48 eV above r²SCAN's, whose gap is 6.49 eV with the supercell's settings. These values leave out spin–orbit coupling, which narrows the ground state's gap by 0.06 eV. Unless it is said below, a deep level stays put while those edges move, so its depth changes by that edge's shift.", "The level (+1/−1) takes more than one electron at once (negative U), and there the charge 0 lies 0.75 eV higher.", "At a charge of +1, it has 2 F at 1.10 to 1.20 Å. At a charge of −1, it has 1 Ta at 1.69 Å and 1 F at 2.05 Å.", "H₂ is taken as no richer than at 1000 K and 1 bar, and all else is at 0 K. Steam and hydrogen's other gaseous compounds are counted only as solids at 0 K, so in a crystal that hydrogen reduces easily the true formation energy is higher. With the Fermi level less than 3.75 eV above the valence-band top its energy is below zero, so it would form until it had pushed the Fermi level back.", "The remaining notes are on the crystal's structure and ground state.", "Learned potentials relaxed some other structures of this formula and put them higher, and DFT didn't calculate them, so one may still be lower."]}, "run_times": {"this_property": ["Our DFT code, r²SCAN single point (72 atoms, 3×3×3 k-mesh): 11 s on 16 vCPUs (AMD EPYC).", "Our DFT code, HSE06 single point with band energies (72 atoms, 2×2×2 k-mesh, bands at 2 k-points): 5.7 min on 32 vCPUs (AMD EPYC).", "Our DFT code, r²SCAN single point with band energies (72 atoms, 3×3×3 k-mesh, bands at 4 k-points): 15 s on 16 vCPUs (AMD EPYC).", "Our DFT code, r²SCAN DFPT Γ-point phonons, permittivity and Born charges with their ground state (72 atoms, 3×3×3 k-mesh, further k-points of its own for the field's response): 5.8 min on 16 vCPUs (AMD EPYC).", "pydefect, finite-size charge corrections, 16 runs: 2 to 4 s each on 4 vCPUs, summing to 39 s.", "Its runs, timed or not, include those on the perfect crystal, and any on an element, but not those behind its hull of competing phases."]}}